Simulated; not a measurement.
{"formula": "FeNi14Al", "space_group": "Amm2", "property": "electric field gradients and quadrupole couplings", "method": {"name": "r²SCAN", "program": "our DFT code", "known_error": "In our tests on 74 crystals, none a known magnet or with a U, 83 quadrupole couplings lay typically 10% from the measured ones, but small ones can be far off, and in four salts with nearly degenerate d orbitals Fe's Mössbauer splittings were mostly 1.6 to 3 times too large."}, "notes": ["The gradients are for atoms at rest. Vzz is the tensor's principal value of largest size. A coupling is the size of eQVzz/h, for the isotope's tabulated quadrupole moment Q (Stone, IAEA, INDC(NDS)-0833, 2021). A site's number counts its element's sites in the structure's order.", "The gradients are those of the magnetic state, whose order, uneven filling of the orbitals or slight distortion can give a site a gradient or an asymmetry that the structure's symmetry forbids. Where it makes a site's atoms differ, the largest is given. An NQR line leaves out the hyperfine field of that order, which would split it.", "The remaining notes are on the crystal's structure and ground state.", "r²SCAN puts the magnetic metals Cr, Fe and Co too low in energy beside many of their compounds, so one that has been made can seem unstable, most of all where that element is among its competing phases.", "r²SCAN can give a metal moments that are too large, or that the real one lacks, and can choose the wrong order."], "caution": "Some of these results are doubtful; see the notes after them.", "values": {"sites": {"Fe": {"Vzz_1e21_V_per_m2": 1.07, "asymmetry": 0.77}, "Ni1": {"Vzz_1e21_V_per_m2": 1.95, "asymmetry": 0.23, "isotope": "61Ni", "quadrupole_coupling_size_MHz": 7.65, "highest_NQR_line_MHz": 3.86}, "Ni2": {"Vzz_1e21_V_per_m2": 0.55, "asymmetry": 0.77, "isotope": "61Ni", "quadrupole_coupling_size_MHz": 2.14, "highest_NQR_line_MHz": 1.17}, "Ni3": {"Vzz_1e21_V_per_m2": 1.07, "asymmetry": 0.13, "isotope": "61Ni", "quadrupole_coupling_size_MHz": 4.18, "highest_NQR_line_MHz": 2.1}, "Ni4": {"Vzz_1e21_V_per_m2": 0.94, "asymmetry": 0.77, "isotope": "61Ni", "quadrupole_coupling_size_MHz": 3.68, "highest_NQR_line_MHz": 2.01}, "Ni5": {"Vzz_1e21_V_per_m2": 0.87, "asymmetry": 0.54, "isotope": "61Ni", "quadrupole_coupling_size_MHz": 3.42, "highest_NQR_line_MHz": 1.79}, "Ni6": {"Vzz_1e21_V_per_m2": -1.03, "asymmetry": 0.83, "isotope": "61Ni", "quadrupole_coupling_size_MHz": 4.04, "highest_NQR_line_MHz": 2.24}, "Ni7": {"Vzz_1e21_V_per_m2": -1.03, "asymmetry": 0.87, "isotope": "61Ni", "quadrupole_coupling_size_MHz": 4.02, "highest_NQR_line_MHz": 2.25}, "Al": {"Vzz_1e21_V_per_m2": -0.18, "asymmetry": 0.94, "Vzz_axis": "along b (towards a neighbouring Fe)", "isotope": "27Al", "quadrupole_coupling_size_MHz": 0.628, "highest_NQR_line_MHz": 0.168}}}, "structure": {"cell": {"a": 8.086, "b": 4.994, "c": 8.512}, "sites": [["Fe", "2a", 0, 0, 0], ["Ni", "2b", 0.5, 0, 0.1622], ["Ni", "2b", 0.5, 0, 0.6624], ["Ni", "4c", 0.2502, 0, 0.832], ["Ni", "4c", 0.2512, 0, 0.3311], ["Ni", "4d", 0, 0.2485, 0.7505], ["Ni", "4e", 0.5, 0.2497, 0.4115], ["Ni", "8f", 0.2505, 0.2494, 0.081], ["Al", "2a", 0, 0, 0.4999]], "relaxed_in": "r²SCAN", "starting_structure": "a calculated one from the Alexandria database"}, "ground_state": {"method": "r²SCAN", "program": "our DFT code", "energy_above_hull_meV_per_atom": 66, "magnetic_order": "ferromagnetic"}, "notes_on_the_results": {"notes": ["At Al, a coarser mesh of k-points changes the gradient by 6%.", "By Löwdin's projections, Al's p orbital along the axis of Vzz holds 0.94 electrons, and the two across it 0.94 each on average. These counts move charge from anions to cations, so they compare only between sites with like neighbours, and to about 0.03 electron. In our tests an imbalance of under 0.2 electron followed the gradient poorly.", "The gradient at Ni1, Ni2, Ni3, Ni4, Ni5, Ni6 and Ni7 is less sure than the known error says. In our repeats of gradients over 0.3 × 10²¹ V/m² that passed our other checks, our DFT code's and VASP's sizes differed by over a quarter at 17 of 48 sites of Ni and 12 of 44 of Ir, against 4% of all others.", "At Fe, Ni1, Ni2, Ni3, Ni4, Ni5, Ni6 and Ni7, a coarser mesh of k-points may change the gradient by up to a quarter, or by 0.04 × 10²¹ V/m² where it is small.", "Where the asymmetry is near 1, Vzz's sign and axis say little."]}, "run_times": {"this_property": ["Our DFT code, r²SCAN single point with electric field gradients, 2 runs (16 atoms, spin-polarised): 5.1 min (1,080 k-points) and 5.6 min (480 k-points) on 16 vCPUs (Intel Xeon).", "Our DFT code, r²SCAN single point (16 atoms, 1,372 k-points, spin-polarised): 3.9 min on 16 vCPUs (AMD EPYC).", "Together these used 3.9 vCPU-hours."]}}